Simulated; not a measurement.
{"material": "amorphous SiO₂/largely crystalline HfO₂ with an oxide layer of Ca", "family": "dipole layers between amorphous silica and largely crystalline hafnia", "design": {"dopant": "Ca", "codopant": null, "share": 50}, "added_cations_1e14_per_cm2": {"Ca": 7.26}, "method": "Learned potentials made this structure. NEP89 quenched the two films, and PET-MAD relaxed them, and then, with every mass set to 25 u, melted the middle of the stack at 5000 K, held it at 3200 K for 4.5 ps, cooled it to 1400 K in 9 ps and then to 100 K, and relaxed it. r²SCAN at 500 eV (PAW, Γ point, dipole correction) then relaxed it for up to 12 steps, towards 0.12 eV/Å. Atoms tagged 0 stayed where the potentials put them, and those tagged 2 moved as one body. The undoped stacks' and crystalline oxides' values were calculated beforehand in the DFT code, with the same PAW files. A threshold shift is the vacuum step of a blank, which is the same stack with a layer of HfO₂, less this stack's.", "check_against_measurements": "This method missed its check: for six elements, differences between mean shifts were 0.32 V off, where 0.25 was allowed and predicting no change gives 0.44. That supports a large change's direction, and not its size. The other quantities are unchecked. No measured shift was compared for Ca.", "limits": "There is no silicon channel, gate metal or fixed charge, and the layer was put at the interface by hand. The potentials have no explicit long-range electrostatics. PET-MAD's energies favour large dipoles more than r²SCAN's do, so it probably exaggerates differences between layers. The slab's free faces can set its gap. The melt's height is fixed by an assumed volume for each oxide, which the added thickness mostly repeats.", "note": "This is one small glass. Its step scatters from glass to glass by 0.6 to 1.2 V, depending on the layer, so only the mean of many is a prediction. A state's shares are as the DFT code divides it among the atoms, and another division would give other shares.", "zero_of_the_shifts": "The blank only adds HfO₂ to HfO₂, which should shift nothing, yet its vacuum step lies 0.26 ± 0.05 V from that of the stack with no layer, for an unknown cause. So the zero of these shifts is unsure by about that much, and those from the blank were mostly more negative than the measured ones.", "threshold_shift_of_all_cells_V": {"mean": -0.842, "standard_error": 0.079, "cells": 128, "mean_from_the_stack_with_no_layer": -0.578}, "r2SCAN": {"vacuum_step_hafnia_less_silica_eV": -1.048, "slab_gap_eV": 4.319, "highest_filled_state_shares": {"Si": 0.0, "O": 0.93, "Hf": 0.06, "Ca": 0.01}, "lowest_empty_state_shares": {"Si": 0.0, "O": 0.4, "Hf": 0.6, "Ca": 0.0}, "threshold_shift_V": -1.257, "largest_force_left_eV_per_angstrom": 0.046, "dopants": {"Ca": {"effective_coordination_number": 5.05, "oxygen_bond_angstrom": 2.374, "share_of_its_oxygens_on_Si": 0.55, "share_of_its_oxygens_on_Hf": 0.61}}, "Si_O_Si_bridges": 41, "oxygens_on_one_Si": 15, "O_O_bonds": 0}, "structure_from_the_learned_potentials": {"cell_angstrom": [10.5, 10.5, 29.0], "elements": "Si O Si Si Si O O Si O O Si O O O O O Si O Si O O O O Si O Si Si O O O O Si O O O Si Si Si O O O Si Si Si Si O Si O O O O O O Si O O Si O O O O O O O O O Si O O Si O O Hf Hf O O O O Hf O Hf O O O O O O O Hf O O O O Hf Hf O O O Hf Hf O O Hf Hf O O O Hf O O O O O O O Hf Hf O Hf O O O O O O O O Hf O Hf O Hf Hf O O Hf O Hf O Hf O Hf Hf O O O Ca O Ca O Ca Ca O Ca O Ca O Ca O Ca", "tags": "0001010000011000011101010110001101000011101101101010110000110100111010112122212111221112112122221221222122112211222122111122111212112112212211111111111111111111", "positions_angstrom": [[4.517, 4.554, 6.37], [3.075, 4.313, 7.064], [4.161, 9.939, 6.387], [6.92, 9.36, 12.505], [8.043, 7.101, 6.453], [10.158, 0.376, 19.233], [4.951, 3.144, 5.714], [3.866, 0.668, 8.868], [1.1, 3.578, 8.73], [8.564, 9.489, 8.819], [5.426, 1.963, 6.731], [7.943, 0.882, 10.654], [8.524, 2.666, 12.724], [9.339, 2.092, 8.458], [1.422, 2.11, 6.623], [8.844, 5.83, 5.856], [1.598, 0.598, 7.204], [6.14, 8.297, 13.478], [3.902, 0.269, 12.014], [7.768, 8.827, 11.22], [9.036, 8.365, 6.515], [4.39, 4.763, 14.404], [6.899, 2.22, 7.296], [9.531, 4.236, 16.713], [2.257, 0.732, 8.682], [6.08, 4.917, 11.112], [8.63, 9.965, 10.366], [7.51, 6.721, 7.95], [4.508, 1.939, 8.085], [8.569, 0.456, 6.562], [2.362, 4.734, 12.645], [0.701, 0.194, 11.928], [5.689, 4.797, 7.477], [1.486, 5.823, 14.842], [2.621, 10.382, 6.168], [6.006, 6.187, 8.249], [9.541, 4.578, 6.572], [8.461, 1.982, 7.077], [6.987, 5.417, 12.299], [5.916, 5.925, 9.825], [10.209, 10.089, 10.796], [9.264, 9.726, 7.351], [1.418, 4.468, 13.996], [3.871, 5.344, 13.014], [1.624, 3.633, 7.177], [2.25, 0.102, 11.565], [9.409, 9.757, 14.22], [5.227, 0.574, 5.916], [10.448, 4.226, 13.22], [0.638, 4.596, 6.313], [4.268, 0.73, 10.395], [5.017, 7.252, 7.529], [0.274, 9.968, 13.318], [4.47, 8.262, 13.775], [9.304, 4.631, 8.206], [4.519, 5.859, 5.379], [5.155, 7.275, 5.902], [0.322, 10.137, 7.396], [8.76, 5.591, 16.171], [3.793, 9.537, 13.091], [6.736, 7.377, 5.518], [7.85, 1.524, 17.489], [4.384, 8.617, 5.481], [4.37, 9.854, 8.027], [8.059, 10.185, 13.346], [9.88, 3.676, 10.661], [9.958, 3.075, 12.17], [8.979, 3.137, 6.055], [3.902, 6.958, 13.005], [10.008, 3.449, 9.091], [4.496, 4.771, 11.614], [0.558, 4.595, 17.107], [3.591, 2.96, 22.101], [1.923, 7.213, 19.257], [8.834, 1.55, 21.615], [3.593, 1.588, 23.575], [1.843, 4.078, 21.798], [5.064, 3.465, 17.939], [0.092, 2.964, 22.096], [6.753, 5.506, 19.356], [5.135, 2.194, 19.404], [8.712, 3.879, 18.122], [5.339, 1.55, 21.615], [3.588, 6.848, 23.546], [9.485, 3.019, 15.657], [0.127, 8.2, 19.913], [6.689, 10.423, 15.809], [1.846, 9.335, 21.787], [5.59, 7.119, 19.205], [1.59, 2.21, 17.929], [7.091, 4.409, 23.619], [0.607, 5.658, 19.5], [3.588, 4.406, 23.621], [0.094, 8.218, 22.067], [5.339, 5.556, 23.184], [8.84, 4.075, 21.804], [2.471, 10.034, 18.823], [3.597, 9.644, 23.605], [8.844, 0.294, 23.192], [8.93, 9.196, 19.46], [5.339, 4.076, 21.809], [0.093, 4.408, 23.613], [7.094, 8.215, 22.071], [1.625, 4.118, 18.777], [0.09, 6.848, 23.539], [5.337, 6.803, 21.593], [3.059, 0.416, 15.948], [6.707, 10.276, 17.768], [5.348, 9.333, 21.79], [1.843, 6.808, 21.588], [3.272, 2.713, 19.951], [5.731, 6.248, 17.119], [7.088, 1.59, 23.576], [0.095, 9.646, 23.605], [0.093, 1.589, 23.566], [8.739, 1.952, 19.279], [3.595, 8.216, 22.068], [7.088, 6.848, 23.547], [6.631, 4.534, 17.529], [3.736, 7.79, 19.921], [6.907, 3.506, 15.842], [6.424, 2.013, 13.898], [8.835, 6.805, 21.589], [7.098, 9.645, 23.61], [7.164, 8.125, 19.97], [2.974, 5.547, 18.481], [7.591, 0.233, 19.603], [1.843, 5.556, 23.177], [5.392, 8.673, 17.797], [7.088, 2.962, 22.102], [0.089, 2.898, 19.971], [7.764, 1.657, 15.405], [8.841, 5.556, 23.179], [4.928, 0.648, 18.253], [2.102, 7.876, 17.3], [5.346, 0.294, 23.194], [1.847, 1.552, 21.613], [6.764, 1.865, 11.935], [8.843, 9.333, 21.787], [1.846, 0.294, 23.191], [7.036, 2.834, 19.983], [1.553, 1.075, 19.515], [3.51, 9.522, 17.168], [9.504, 0.455, 15.298], [9.198, 8.287, 14.8], [5.803, 10.457, 12.051], [8.929, 5.433, 19.839], [1.979, 3.139, 14.687], [1.003, 1.539, 15.829], [6.347, 3.356, 10.713], [3.514, 6.074, 16.195], [6.969, 7.925, 15.808], [8.286, 8.845, 17.65], [2.901, 2.999, 11.181], [4.005, 1.765, 12.644], [0.129, 7.062, 16.028], [0.542, 1.86, 12.067], [4.27, 2.386, 14.842], [4.285, 8.174, 15.366], [7.934, 4.585, 14.066]]}, "structure_after_r2SCAN": {"cell_angstrom": [10.5, 10.5, 29.0], "elements": "Si O Si Si Si O O Si O O Si O O O O O Si O Si O O O O Si O Si Si O O O O Si O O O Si Si Si O O O Si Si Si Si O Si O O O O O O Si O O Si O O O O O O O O O Si O O Si O O Hf Hf O O O O Hf O Hf O O O O O O O Hf O O O O Hf Hf O O O Hf Hf O O Hf Hf O O O Hf O O O O O O O Hf Hf O Hf O O O O O O O O Hf O Hf O Hf Hf O O Hf O Hf O Hf O Hf Hf O O O Ca O Ca O Ca Ca O Ca O Ca O Ca O Ca", "tags": "0001010000011000011101010110001101000011101101101010110000110100111010112122212111221112112122221221222122112211222122111122111212112112212211111111111111111111", "positions_angstrom": [[4.517, 4.554, 6.37], [3.075, 4.313, 7.064], [4.161, 9.939, 6.387], [6.667, 9.38, 12.492], [8.043, 7.101, 6.453], [9.476, 0.414, 19.368], [4.951, 3.144, 5.714], [3.866, 0.668, 8.868], [1.1, 3.578, 8.73], [8.564, 9.489, 8.819], [5.426, 1.963, 6.731], [7.672, 0.889, 10.541], [8.199, 2.883, 12.465], [9.339, 2.092, 8.458], [1.422, 2.11, 6.623], [8.844, 5.83, 5.856], [1.598, 0.598, 7.204], [5.852, 8.306, 13.422], [3.662, 0.354, 12.047], [7.522, 8.875, 11.193], [9.036, 8.365, 6.515], [4.219, 4.908, 14.3], [6.899, 2.22, 7.296], [8.856, 4.311, 16.715], [2.257, 0.732, 8.682], [5.775, 4.955, 11.074], [8.435, 9.99, 10.361], [7.51, 6.721, 7.95], [4.508, 1.939, 8.085], [8.569, 0.456, 6.562], [2.111, 4.754, 12.677], [0.444, 0.23, 12.067], [5.689, 4.797, 7.477], [1.193, 5.916, 14.841], [2.621, 10.382, 6.168], [6.006, 6.187, 8.249], [9.541, 4.578, 6.572], [8.461, 1.982, 7.077], [6.614, 5.442, 12.305], [5.807, 5.98, 9.808], [9.969, 10.145, 10.911], [9.264, 9.726, 7.351], [1.162, 4.539, 14.033], [3.599, 5.453, 12.928], [1.624, 3.633, 7.177], [1.988, 0.238, 11.623], [9.099, 9.788, 14.291], [5.227, 0.574, 5.916], [10.209, 4.245, 13.294], [0.638, 4.596, 6.313], [4.106, 0.752, 10.428], [5.017, 7.252, 7.529], [0.011, 9.953, 13.439], [4.179, 8.297, 13.73], [9.304, 4.631, 8.206], [4.519, 5.859, 5.379], [5.155, 7.275, 5.902], [0.322, 10.137, 7.396], [8.026, 5.621, 16.164], [3.539, 9.626, 13.113], [6.736, 7.377, 5.518], [7.354, 1.478, 17.54], [4.384, 8.617, 5.481], [4.37, 9.854, 8.027], [7.796, 10.201, 13.347], [9.974, 3.663, 10.666], [9.728, 3.148, 12.204], [8.979, 3.137, 6.055], [3.561, 7.063, 12.869], [10.008, 3.449, 9.091], [4.162, 4.896, 11.489], [-0.121, 4.73, 17.071], [2.884, 3.027, 22.153], [1.248, 7.257, 19.307], [8.127, 1.616, 21.667], [2.886, 1.654, 23.627], [1.136, 4.145, 21.85], [4.36, 3.58, 18.053], [-0.615, 3.03, 22.148], [6.096, 5.543, 19.441], [4.428, 2.254, 19.451], [8.07, 3.931, 18.136], [4.632, 1.616, 21.667], [2.882, 6.914, 23.598], [8.832, 3.113, 15.634], [-0.569, 8.222, 19.954], [6.125, 10.456, 15.806], [1.139, 9.401, 21.839], [4.921, 7.154, 19.266], [0.865, 2.278, 17.952], [6.384, 4.475, 23.671], [-0.049, 5.684, 19.532], [2.881, 4.472, 23.673], [-0.613, 8.284, 22.119], [4.632, 5.623, 23.237], [8.133, 4.142, 21.856], [1.807, 10.147, 18.95], [2.89, 9.71, 23.657], [8.137, 0.36, 23.245], [8.242, 9.24, 19.515], [4.632, 4.142, 21.861], [-0.614, 4.475, 23.666], [6.387, 8.281, 22.123], [0.971, 4.19, 18.755], [-0.617, 6.914, 23.591], [4.63, 6.87, 21.645], [2.407, 0.36, 16.023], [6.05, 10.312, 17.782], [4.641, 9.399, 21.842], [1.136, 6.874, 21.641], [2.554, 2.784, 19.987], [5.17, 6.288, 17.192], [6.381, 1.656, 23.628], [-0.612, 9.712, 23.657], [-0.614, 1.656, 23.618], [8.066, 1.983, 19.35], [2.888, 8.282, 22.12], [6.381, 6.915, 23.599], [5.992, 4.551, 17.624], [3.048, 7.846, 19.971], [6.143, 3.332, 16.007], [6.251, 2.178, 13.815], [8.128, 6.871, 21.642], [6.391, 9.711, 23.662], [6.473, 8.166, 20.032], [2.313, 5.615, 18.485], [6.885, 0.262, 19.64], [1.136, 5.623, 23.23], [4.723, 8.726, 17.887], [6.382, 3.028, 22.154], [-0.599, 2.965, 20.018], [7.288, 1.604, 15.483], [8.134, 5.622, 23.232], [4.29, 0.743, 18.246], [1.5, 7.946, 17.356], [4.639, 0.36, 23.246], [1.14, 1.618, 21.665], [6.525, 1.912, 11.828], [8.136, 9.4, 21.84], [1.14, 0.36, 23.243], [6.341, 2.88, 20.005], [0.842, 1.182, 19.579], [2.845, 9.595, 17.34], [9.095, 0.512, 15.346], [8.833, 8.343, 14.898], [5.579, 10.522, 12.101], [8.274, 5.495, 19.898], [1.756, 3.283, 14.833], [0.57, 1.661, 15.79], [5.965, 3.39, 10.651], [3.086, 6.179, 16.187], [6.527, 7.876, 15.845], [7.608, 8.87, 17.713], [2.672, 3.072, 11.136], [3.776, 1.864, 12.642], [-0.31, 6.995, 16.013], [0.196, 1.847, 12.326], [4.043, 2.57, 14.842], [3.998, 8.114, 15.303], [7.158, 4.431, 14.124]]}, "run_times": ["melt and quench of 2 cells with the learned potential PET-MAD, 64 runs (160 atoms): 2,224 to 5,007 s each on 4 vCPUs (AMD EPYC, Intel Xeon).", "r²SCAN relaxation, 128 runs (160 atoms): 94 to 841 s each on 16 vCPUs (AMD EPYC, Intel Xeon).", "HSE06 single point, 4 runs (160 atoms): 440 to 697 s each on 16 vCPUs (AMD EPYC, Intel Xeon)."]}